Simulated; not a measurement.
{"formula": "BaCu4S3", "space_group": "Cmcm", "property": "point defect", "of": {"defect": "Cu vacancy", "site": ["Cu", "8f", 0, 0.092, 0.5218]}, "method": {"name": "HSE06 supercell at one k-point, with the atoms held where r²SCAN left them after a search in PBEsol, and corrected for its size", "program": "VASP 6.6.1, with our DFT code for the band gap and the permittivities, and pydefect 0.10.1 for the correction", "known_error": "This sort of defect wasn't checked systematically, but donors' levels deeper than 0.1 eV were 0.3 eV from measured ones on average, and anion vacancies' 0.5 eV."}, "notes": ["A shallow level's depth isn't the hybrid's own, since the model takes its mass and permittivity from the study in r²SCAN.", "The remaining notes are on the crystal's structure and ground state.", "r²SCAN puts Cu's and Ag's filled d levels too high, so such a compound's gap is typically 0.6 to 1.1 eV too narrow, and can close."], "caution": "Some of these results are doubtful; see the notes after them.", "values": {"host_band_gap_eV": 0.88, "stable_charges": [0, -1], "transition_levels": [{"charges": "0/-1", "above_valence_band_eV": 0.01, "below_conduction_band_eV": 0.87, "kind": "shallow acceptor"}]}, "structure": {"cell": {"a": 3.93, "b": 14.476, "c": 10.099}, "sites": [["Ba", "4c", 0, 0.2544, 0.25], ["Cu", "8f", 0, 0.092, 0.5218], ["Cu", "8f", 0, 0.5026, 0.1267], ["S", "4c", 0, 0.9422, 0.25], ["S", "8f", 0, 0.3504, 0.5513]], "relaxed_in": "r²SCAN", "starting_structure": "a measured one from the Crystallography Open Database"}, "ground_state": {"method": "r²SCAN", "program": "our DFT code", "energy_above_hull_meV_per_atom": 9, "magnetic_order": "none"}, "notes_on_the_results": {"notes": ["The perfect crystal gains by a distortion that a defect or a carrier set off in another calculation, so it is probably unstable at 0 K, and these numbers are for the undistorted form.", "Charges from +1 to −1 were calculated, in a supercell of 80 atoms whose images lie 10.1 Å apart. There, at one mean-value k-point, away from Γ, VASP relaxed ten defect structures with PBEsol, and then, with r²SCAN, the best at each charge that the defect held. A relaxation stops, often at its first step in the second functional, once it is predicted to gain under 4 meV more in the first or 8 meV in the second, and that gain is counted. One that runs out of steps may have up to 50 meV left. The size correction (after Kumagai and Oba) uses a static permittivity of 14 to 29 by axis, from our DFT code's perturbation theory with r²SCAN. That functional gives this crystal a direct gap of only 0.46 eV, so the permittivity is a rough one, from a coarse k-mesh that avoids the points of high symmetry. Of two sites it is on the one that is lowest at a charge of −1, by 0.08 eV in PBEsol. Its other charges were started only there, and on another site its levels may differ.", "VASP then ran HSE06 on two of the defect's structures and on the perfect cell, with the atoms held. Those are the states that were stable in r²SCAN or might become so, and the hybrid hasn't tested any other charge. The valence-band top is the perfect cell's highest level, moved by r²SCAN's step from its k-point to the true top, and the gap of 0.9 eV is HSE06's by our DFT code.", "As the Fermi level rises through the gap, the defect's charge goes from 0 to −1. (0/−1) is shallow: no deeper state of its hole was found, and a hydrogen-like model with a calculated band mass of 0.47 free-electron masses binds it by roughly 0.015 eV. No positive state was found to be stable in the gap.", "Counting from the valence-band top, the study from r²SCAN's energies, in the same gap, has (0/−1) shallow, about 0.015 eV from the valence-band top by a hydrogen-like model.", "At a charge of −1, its 3 nearest S (at first 2.26 to 2.36 Å away) move about 0.05 Å inwards, and its 3 nearest Cu (at first 2.62 to 2.70 Å away) move by up to 0.2 Å outwards and 0.5 Å inwards.", "In HSE06 some of the charge is in a band at a charge of 0, so that state is left out.", "These further numbers aren't settled. A state at a charge of 0 isn't counted, since some of the charge is in a band. If it is counted, then by HSE06's own states, at 0 and −1, (0/−1) lies 0.12 eV above the valence-band top. The energy of so spread a hole depends on the cell. At its one k-point, the perfect crystal's highest filled level lies 0.11 eV below the valence-band top, and the hole gains up to 0.09 eV by exchange with itself."]}, "run_times": {"this_property": ["Our DFT code, r²SCAN single point (16 atoms, 48 k-points): 18 s on 4 vCPUs (AMD EPYC).", "Our DFT code, HSE06 single point with band energies (16 atoms, 81 k-points, bands at 1 k-point): 3.9 min on 16 vCPUs (AMD EPYC).", "Our DFT code, HSE06 single point (16 atoms, 81 k-points): 3.2 min on 16 vCPUs (AMD EPYC).", "Our DFT code, r²SCAN single point with band energies (16 atoms, 81 k-points, bands at 4 k-points): 20 s on 4 vCPUs (AMD EPYC).", "Our DFT code, r²SCAN DFPT permittivity and Born charges with their ground state (16 atoms, 48 k-points): 6.2 min on 16 vCPUs (AMD EPYC).", "Our DFT code, r²SCAN DFPT Γ-point phonons with their ground state (16 atoms, 48 k-points): 50 min on 16 vCPUs (AMD EPYC).", "pydefect, finite-size charge corrections, 10 runs: 2 to 4 s each on 4 vCPUs, summing to 26 s.", "Its runs, timed or not, include those on the perfect crystal, and the semilocal search for the defect's structures."]}}